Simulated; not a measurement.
{"formula": "Fe4SnAs12", "space_group": "Im-3", "property": "orbital make-up of the electronic states", "method": {"name": "r²SCAN, with Löwdin's projections of the states", "program": "our DFT code", "known_error": "In our tests on 61 crystals, our DFT code and VASP agreed within 0.05 eV on a centre and 1 point on a share nine times in ten, but another choice of orbitals often changes a share by 10 to 60% of itself, and typically moves a centre by 0.1 eV, or by 0.3 for an early metal's d and 0.7 for a metal's p."}, "notes": ["Our DFT code projects the states on free atoms' orbitals, made orthogonal by Löwdin's method, and our own script averages over energy, so counts and shares are approximate.", "A shell's centre is the mean energy of the middle 80% of its filled states, over all its element's atoms, and its marks are the means around their 10% and 90% points. Its count includes its share of the bonds, so a formally empty shell has one too.", "Energies are from the Fermi level, and states are counted down to −12 eV, or −17 for Sn 5s, Sn 5p, As 4s and As 4p. A shell may have gaps between its marks, so its centre is a mean and needn't be a level. Weight in a distant band can pull a mark far out, and the centre too.", "Densities of states are of both spins, and are converged to about 5%, except beside narrow peaks and in dips. Those at the Fermi level are averaged over about 0.1 eV, so beside a steep edge they take in its tail.", "The rest of the states lies in shells that aren't named, such as most elements' outer s, or in no orbital, as between the atoms. Most metals' empty p shells aren't projected on, so their neighbours' counts and shares take in part of that weight.", "These states are calculated without spin–orbit coupling, which would split Sn 5p.", "The remaining notes are on the crystal's structure and ground state.", "r²SCAN puts the magnetic metals Cr, Fe and Co too low in energy beside many of their compounds, so one that has been made can seem unstable, most of all where that element is among its competing phases.", "r²SCAN can give a metal moments that are too large, or that the real one lacks, and can choose the wrong order."], "structure": {"cell": {"a": 8.37}, "sites": [["Fe", "8c", 0.25, 0.25, 0.25], ["Sn", "2a", 0, 0, 0], ["As", "24g", 0, 0.1511, 0.3443]], "relaxed_in": "r²SCAN", "starting_structure": "a calculated one from the Alexandria database"}, "values": {"filled_shells": {"Fe 3d": {"electrons_per_atom": 6.9, "centre_eV": -1.92, "lower_mark_eV": -4.0, "upper_mark_eV": -0.5}, "Sn 5s": {"electrons_per_atom": 1.8, "centre_eV": -6.32, "lower_mark_eV": -10.1, "upper_mark_eV": -2.1}, "Sn 5p": {"electrons_per_atom": 1.8, "centre_eV": null, "lower_mark_eV": null, "upper_mark_eV": -0.7}, "As 4s": {"electrons_per_atom": 1.7, "centre_eV": -10.97, "lower_mark_eV": -13.7, "upper_mark_eV": -5.9}, "As 4p": {"electrons_per_atom": 3.4, "centre_eV": -3.56, "lower_mark_eV": -8.3, "upper_mark_eV": -1.1}}, "states_at_the_fermi_level_per_eV_per_atom": 0.22, "mean_states_per_eV_per_atom_in_ranges_from_the_fermi_level": {"−1.5 to 0 eV": 0.73, "−0.3 to 0 eV": 0.28, "0 to 0.3 eV": 0.23, "0 to 1.5 eV": 0.37}, "shares_at_the_fermi_level_percent": {"Fe 3d": 46, "As 4p": 36, "Sn 5p": 6, "As 4s": 5, "Sn 5s": 2, "the rest": 5}, "states_at_the_fermi_level_per_eV_per_atom_of_its_element": {"Fe 3d": 0.44, "Sn 5s": 0.073, "Sn 5p": 0.23, "As 4s": 0.017, "As 4p": 0.11}}, "ground_state": {"method": "r²SCAN", "program": "our DFT code", "energy_above_hull_meV_per_atom": 59, "magnetic_order": "antiferromagnetic"}, "notes_on_the_results": {"notes": ["Part of Sn 5p lies far down, among the s bands, which pull its lower mark down to −12.5 eV, and can pull its centre too, which comes out at −4.98 eV, so neither is given as a value.", "Within 1.5 eV of the Fermi level the density of states, per eV and atom and averaged over about 0.1 eV, is highest (1.39) at −1.40 eV. It stays above half of that from −2.88 to −1.23 eV, which reaches beyond those 1.5 eV. Within 1.5 eV of the Fermi level it is lowest (0.20) at +0.10 eV."]}, "run_times": {"this_property": ["Our DFT code, r²SCAN single point with density of states (34 atoms, 5×5×5 k-mesh, 8×8×8 k-mesh for the density of states, spin-polarised): 80 s on 16 vCPUs (AMD EPYC)."]}}